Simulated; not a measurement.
{"formula": "HgCd2Se3", "space_group": "Cc", "property": "point defect", "of": {"defect": "interstitial Se"}, "method": {"name": "r²SCAN+rVV10 supercell at one k-point, searched from several starting structures in PBEsol, corrected for its size, and set against HSE06's band edges", "program": "VASP 6.6.1, with our DFT code for the band edges and the permittivity, and pydefect 0.10.1 for the correction", "known_error": "This sort of defect wasn't checked systematically, but donors' levels deeper than 0.1 eV were 0.4 eV from measured ones on average, and anion vacancies' 0.6 eV; formation energies were 0.5 eV off for Schottky and Frenkel pairs, nearly all in halides, and a like calculation of neutral oxygen vacancies was 0.8 eV off."}, "notes": ["The remaining notes are on the crystal's structure and ground state.", "With spin–orbit coupling a gap in r²SCAN+rVV10 is usually too narrow, so it needn't be nearer the real one than the gap without."], "caution": "Some of these results are doubtful; see the notes after them.", "structure": {"cell": {"a": 7.488, "b": 12.97, "c": 7.495, "beta": 109.52}, "sites": [["Hg", "4a", 0, 0.0839, 0], ["Cd", "4a", 0.0005, 0.25, 0.5007], ["Cd", "4a", 0.4986, 0.083, 0.5007], ["Se", "4a", 0.3732, 0.4159, 0.1234], ["Se", "4a", 0.3744, 0.2486, 0.627], ["Se", "4a", 0.3773, 0.0836, 0.127]], "relaxed_in": "r²SCAN+rVV10", "starting_structure": "a calculated one from the Alexandria database"}, "values": {"host_band_gap_eV": 0.94, "stable_charges": [2, 1, 0], "transition_levels": [{"charges": "+2/+1", "above_valence_band_eV": 0.21, "below_conduction_band_eV": 0.73}, {"charges": "+1/0", "above_valence_band_eV": 0.4, "below_conduction_band_eV": 0.54}], "formation_energy_with_fermi_level_at_valence_band_top_eV": {"+2": 0.93, "+1": 1.14, "0": 1.54}, "formation_energy_with_fermi_level_in_mid_gap_eV": 1.54, "growth_for_these_energies": {"favours_the_defect": "most", "chemical_potentials_from_elements_at_0_K_eV": {"Se": 0.0}, "in_equilibrium_with": ["the phases into which the crystal would decompose, in its place", "elemental Se"]}, "opposite_growth": {"chemical_potentials_from_elements_at_0_K_eV": {"Se": -0.51}, "in_equilibrium_with": ["the phases into which the crystal would decompose, in its place", "elemental Hg", "solid CdSe from the Materials Project"], "adds_to_formation_energy_eV": 0.51}, "unpaired_electrons": {"+2": 0, "+1": 1, "0": 0}, "capture_of_a_carrier": {"charge_before": 1, "captures": "electron", "zero_phonon_line_eV": 0.53, "relaxation_energy_eV": 0.43, "mean_phonon_energy_meV": null, "huang_rhys_factor": null, "classical_barrier_to_nonradiative_capture_eV": null, "emission_peak_if_radiative_eV": null, "emission_width_at_300_K_eV": null}}, "ground_state": {"method": "r²SCAN+rVV10", "program": "our DFT code", "energy_above_hull_meV_per_atom": 12, "magnetic_order": "none"}, "notes_on_the_results": {"notes": ["Charges from +2 to −2 were calculated, in a supercell of 48 atoms whose images lie 11.4 Å apart. There, at one mean-value k-point, away from Γ, VASP relaxed 16 defect structures with PBEsol, and then, with r²SCAN+rVV10, the best at each charge that the defect held. A relaxation stops, often at its first step in the second functional, once it is predicted to gain under 4 meV more in the first or 8 meV in the second, and that gain is counted. One that runs out of steps may have up to 50 meV left. The size correction (after Kumagai and Oba) uses a static permittivity of 12.6 to 13.7 by axis, from our DFT code's perturbation theory with r²SCAN. That functional gives this crystal a direct gap of only 0.48 eV, so the permittivity is a rough one, from a coarse k-mesh that avoids the points of high symmetry.", "Aligned by the mean electrostatic potential, HSE06's valence-band top lies 0.25 eV below r²SCAN+rVV10's, and its conduction-band bottom 0.26 eV above r²SCAN+rVV10's, whose gap is 0.42 eV with the supercell's settings. These values leave out spin–orbit coupling, which narrows the ground state's gap by 0.10 eV. Unless it is said below, a deep level stays put while those edges move, so its depth changes by that edge's shift.", "At a charge of 0, it has 1 Se at 2.41 Å, 1 Hg at 2.59 Å and 1 Cd at 2.81 Å, and one Se atom has moved 1.2 Å away from it. At a charge of +1, with one unpaired electron and 80% of the atoms' spin on three Se, it has 2 Se at 2.40 to 2.77 Å and 1 Hg at 2.65 Å, and one Hg atom has moved 0.9 Å away from it. At a charge of +2, it has 3 Se at 2.49 to 2.71 Å and 2 Cd at 2.99 Å, and one Hg atom has moved 0.7 Å away from it.", "These energies put the crystal 12 meV per atom above its competing phases of other formulas, which is within the functional's error, so it is taken as level with them, which narrows the chemical potentials' range or fixes them.", "At a charge of +1 the defect can capture an electron from the conduction-band bottom, which frees 0.53 eV. The atoms then rearrange, by 59.8 amu^½ Å in mass-weighted distance, and give 0.43 eV to phonons, so the emission peaks at 0.11 eV. Of that relaxation, 0.10 eV is the correction for the cell's size, mostly for the ions' polarisation beyond it. The motion and its forces are only those within the cell. An atom moves by 1.5 Å or more, so that distance is too long if a like site lies nearer. By the forces that set off that motion, the phonons' mean energy is 14 meV, and so the Huang–Rhys factor is 30. That makes the band 0.18 eV wide at half its height in the cold, and 0.35 eV at 300 K. The two states' parabolas cross 0.01 eV up, which is the classical barrier to capture without light. Any error in HSE06's gap passes into these energies. One pair of parabolas doesn't describe so long a move, so the phonons' energy, the Huang–Rhys factor and the barrier can't be trusted. By these energies so much of what the capture frees goes to phonons that it would hardly give light, so its peak and width are only for information. In our tests in GaN, this method's emission peaks were 0.15 to 0.9 eV too low.", "At a charge of −2 at least one starting structure didn't settle, or rearranged the whole cell, and is left out. That near the valence-band top, and at so high a charge, (+2/+1) may not lie in the gap at all, given the error of the correction for the cell's size.", "With the Fermi level at the valence-band top, the formation energy is 5.56 eV at a charge of −2. By these runs that charge is never stable, and in a larger cell the defect may not keep it.", "The level (+2/+1) lies inside r²SCAN's own valence band, and would leave the gap if it moved with that edge to HSE06's. The charge +1 is stable by only 0.10 eV, which is within this method's error, so it may not be stable at all. Each charge's spin was chosen in PBEsol, at a k-point that splits degenerate levels, so a higher one may be the true one. Only its likeliest places were calculated, so a lower one may have been missed. Only the nearest neighbours are listed, so longer bonds may be left out.", "The remaining notes are on the crystal's structure and ground state.", "In r²SCAN+rVV10, a gap as narrow as this crystal's is often half the real one, or less."]}, "run_times": {"this_property": ["Our DFT code, r²SCAN single point, 2 runs (12 atoms): 16 s (3×3×3 k-mesh) and 46 s (5×5×5 k-mesh) on 4 vCPUs (AMD EPYC).", "Our DFT code, r²SCAN single point with band energies (12 atoms, 84 k-points, bands at 136 k-points): 34 s on 16 vCPUs (AMD EPYC).", "Our DFT code, r²SCAN single point with band energies, 2 runs (12 atoms): 28 s (63 k-points, bands at 4 k-points) and 34 s (84 k-points, bands at 5 k-points) on 4 vCPUs (AMD EPYC).", "Our DFT code, HSE06 single point (12 atoms, 60 k-points): 2.1 min on 32 vCPUs (AMD EPYC).", "Our DFT code, r²SCAN DFPT permittivity and Born charges with their ground state (12 atoms, 3×3×3 k-mesh): 4.6 min on 16 vCPUs (AMD EPYC).", "Our DFT code, r²SCAN DFPT Γ-point phonons with their ground state (12 atoms, 3×3×3 k-mesh): 34 min on 16 vCPUs (AMD EPYC).", "pydefect, finite-size charge corrections, 15 runs: 2 to 3 s each on 4 vCPUs, summing to 32 s.", "Its runs, timed or not, include those on the perfect crystal, and any on an element, but not those behind its hull of competing phases."]}}